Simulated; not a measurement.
{"formula": "Ti2VMo", "space_group": "F-43m", "property": "magnetocrystalline anisotropy and orbital moments", "method": {"name": "r²SCAN with spin–orbit coupling, by second variation with a local stand-in for r²SCAN's exchange–correlation kernel in the spins' response", "program": "dft", "known_error": "We haven't tested its orbital moments against measurements."}, "notes": ["Orbital moments are means over a site's atoms, within atomic spheres, in second variation, and positive where parallel to the atom's spin.", "The finest k-mesh has 729 points, with 48 empty bands and a smearing of 0.1 eV.", "An element's sites are numbered as they come in the structure.", "The remaining notes are on the crystal's structure and ground state.", "r²SCAN can give a metal moments that are too large, or that the real one lacks, and can choose the wrong order."], "values": {"anisotropy_constant_MJ_per_m3": null, "spin_magnetisation_T": 0.51, "orbital_moments_μB": {"spins along a": {"Ti1": -0.012, "Ti2": -0.015, "V": -0.024, "Mo": -0.004}}}, "structure": {"cell": {"a": 6.318}, "sites": [["Ti", "4a", 0, 0, 0], ["Ti", "4c", 0.25, 0.25, 0.25], ["V", "4b", 0.5, 0.5, 0.5], ["Mo", "4d", 0.75, 0.75, 0.75]], "relaxed_in": "r²SCAN", "starting_structure": "a calculated one from the Open Quantum Materials Database"}, "ground_state": {"method": "r²SCAN", "program": "dft", "energy_above_hull_meV_per_atom": 62, "magnetic_order": "ferrimagnetic"}, "notes_on_the_results": {"notes": ["Spin–orbit coupling is added to the collinear state by second variation. In r²SCAN the spin moments within atomic spheres are Ti1 0.52, Ti2 0.89, V 1.32, Mo −0.57 μB.", "The crystal and its order are cubic, so to second order in the coupling no direction is favoured. The fourth-order constant that is left isn't calculated. In a metal it is usually some hundredths of a MJ/m³, but can be much more where an atom has a large orbital moment."]}, "run_times": {"this_property": ["r²SCAN single point with force-theorem magnetic anisotropy (4 atoms, 9×9×9 k-mesh, spin-polarised): 27 s on 4 vCPUs (AMD EPYC)."]}}